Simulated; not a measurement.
{"formula": "TmCd", "space_group": "Pm-3m", "property": "relaxed structure and ground state", "method": {"name": "rVV10", "program": "VASP 6.6.1", "in_general": "The crystal is relaxed with density functional theory in VASP, a plane-wave PAW code, using rVV10, a nonlocal van der Waals functional, with spin. DFT starts from a learned potential's guess (PET-MAD or PET-OMat) where that lies near the starting structure, and from the starting structure too where the guess goes far. A few collinear magnetic orders are tried wherever a moment survives, and the relaxation keeps the starting symmetry unless such an order lowers it. All this is at 0 K, for perfectly ordered crystals, without zero-point energy, spin–orbit coupling or a Hubbard U. VASP gives the energies, forces and stresses, and our own optimiser moves the atoms and the cell, with the stress corrected for the finite cutoff.", "caveats": ["Holding 4f in the core can leave false steps in formation energy against La and Lu, which keep it in the valence. We haven't measured them in rVV10. A frozen 4f shell overstates the lanthanides' contraction. In our r²SCAN tests against measured cells, insulators' volumes were typically 2% too large with Pr or Nd and 1 to 2% too small with Dy to Tm, against 0.5% too large with Y, La or Lu.", "Our PAW files hold the 4f electrons of Tm in the core, as those of a trivalent ion, so its 4f moments and levels are left out unless a method treats that shell by name."]}, "notes": ["Tm is calculated as trivalent, with its 4f electrons held in the core, so their moment and levels are left out.", "Holding 4f in the core can leave false steps in formation energy against La and Lu, which keep it in the valence. We haven't measured them in rVV10. A frozen 4f shell overstates the lanthanides' contraction. In our r²SCAN tests against measured cells, insulators' volumes were typically 2% too large with Pr or Nd and 1 to 2% too small with Dy to Tm, against 0.5% too large with Y, La or Lu."], "structure": {"cell": {"a": 3.708}, "sites": [["Tm", "1a", 0, 0, 0], ["Cd", "1b", 0.5, 0.5, 0.5]], "relaxed_in": "rVV10", "starting_structure": "a measured one from the Crystallography Open Database", "before_relaxation": {"space_group": "Pm-3m", "cell": {"a": 3.645}, "sites": [["Tm", "1a", 0, 0, 0], ["Cd", "1b", 0.5, 0.5, 0.5]]}}, "values": {"volume_Å3_per_atom": 25.49, "density_g_per_cm3": 9.17, "formation_energy_eV_per_atom": -0.304, "band_gap_eV": 0.0, "magnetic_order_without_4f_moments": "none"}, "measured": ["Measured at an unlisted temperature: a = 3.645 Å (Dopovidi Akademii Nauk Ukrains'koi RSR, page 1025, 1966; COD 1524774). The relaxed volume is 5.3% larger."], "notes_on_the_results": {"notes": ["Relaxed TmCd: space group Pm-3m, 2 atoms in the primitive cell, 25.49 Å³ per atom, 9.17 g/cm³", "Neighbours: Tm has 8 Cd at 3.21 Å and 6 Tm at 3.71 Å. Cd has 8 Tm at 3.21 Å and 6 Cd at 3.71 Å.", "Formation energy: −0.304 eV per atom, from hcp Tm (space group P6_3/mmc) and hcp Cd (space group P6_3/mmc).", "Magnetism: no moments. No lower state came from starting with parallel spins. Tm's 4f moment is left out, since its 4f electrons are held in the core.", "Band gap (rVV10): none, so it is a metal. The density of states at the Fermi level, averaged over about 0.1 eV, is 1.00 per eV per atom."]}, "run_times": {"this_calculation": ["The learned potential PET-OMat, first guess at the structure, which DFT may not use (2 atoms): 10 s on 4 vCPUs (Intel Xeon).", "VASP, rVV10 single point, 3 runs (2 atoms, light settings): from 9 s (864 k-points) to 16 s (5×5×5 k-mesh, spin-polarised) on 16 vCPUs, summing to 40 s.", "The learned potential PET-OMat, finite-difference Hessian to precondition DFT's relaxation, 2 runs (2 atoms): 11 to 12 s each on 4 vCPUs (Intel Xeon).", "VASP, rVV10 relaxation, 2 runs (2 atoms, 3 steps): 74 s (2,000 k-points) and 3.3 min (11×11×11 k-mesh) on 16 vCPUs.", "VASP, rVV10 single point with band energies (2 atoms, 864 k-points, bands at 85 k-points): 21 s on 16 vCPUs (AMD EPYC).", "Together these used 91 vCPU-minutes."]}}